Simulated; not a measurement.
{"material": "amorphous InGaZnO₄", "defect": "Ta in place of In", "method": "These results are calculated by density functional theory, in the hybrid HSE06 unless a key names another functional. The film is modelled by 6 periodic cells, with no surface, which were chosen from 8 for a low energy and a wide gap. First the learned potential PET-MAD-S 1.6 quenched them from the melt at about 60 K/ps, with springs to keep hot anions from pairing. r²SCAN then aged each by keeping whichever of over 100 local disturbances lowered it, and r²SCAN+rVV10 relaxed it to zero stress. Plain r²SCAN then relaxed its atoms once more. Each site is a random In atom of a cell. The film only relaxes about the defect, and isn't melted or annealed with it, so an impurity that was there during growth may be bonded otherwise. Our plane-wave PAW DFT code relaxed each charge at fixed volume and spin, first in r²SCAN (500 eV) from distorted starts and from the neighbouring charges' structures, and then in HSE06 (450 eV) from the best of those, at the k-point (¼, ¼, ¼), with Γ too for the band edges. Spin–orbit coupling and zero-point motion are left out. Charged cells have Kumagai and Oba's correction, and vertical levels that of Gake et al., both in our own code, with the film's dielectric constants from perturbation theory in r²SCAN, at Γ in one to three of its cells.", "known_error": "In our tests, mostly on vacancies, H and main-group guests in oxides and nitrides, a site's thermodynamic level in HSE06 moved by 0.05 eV in VASP at the same structures (root mean square), by 0.2 in a cell four times as large, and by 0.2 with 60% more starts, which moved a mean of six sites by 0.1. Most hardly moved, and a few by 1 eV or more. Those starts moved HSE06's vertical levels by 0.4 eV, and formation energies in both HSE06 and r²SCAN by 0.2, apart from two sites in Si₃N₄. Where we compared them, HSE06's gaps of such cells lay from about 1.5 eV under measured ones (SiO₂ and AlN) to about 1 over (Nb₂O₅), so whether a level near an edge is in a real film's gap isn't settled.", "check_against_measurements": "In HSE06, eleven vertical levels in amorphous oxides were 0.9 eV from measured absorption, photoemission and detrapping energies (root mean square), which misses our bar of 0.6, though an absorption also has the attraction that these leave out. The error in a change was 1.2 eV, against 2.1 for predicting none. HSE06's thermodynamic levels in two silicate glasses failed against redox potentials in melts: under 80% of pairs were in order, and changes were worse than predicting none. A melt compensates each charge and these cells don't, and the errors follow the defect's charge, by about 1 eV for each unit.", "definitions": "A level is the Fermi level at which two relaxed charges are equal in energy, whatever barrier lies between them. A vertical level keeps the atoms of its first charge, and has no attraction between electron and hole. Each method's edges are its own highest filled and lowest empty levels of the same cell with nothing added. They can be tail states, and they and the film's own traps can lie on the miscoordinated atoms that a fast quench leaves. U is the level at which a charge gains an electron less that at which it loses one. It is given only at sites where every carrier is on or beside the defect, and the spin on the Ta changes in both steps with no bond between anions made or broken, so its mean needn't be the difference of the mean levels. A carrier counts as spread if under about half of it lies in a sphere of 15 atoms' volume. So small a cell can't hold a shallow, hydrogen-like state. A state with no unpaired electron is spin-restricted. Each method has its own state of each charge, which is the lowest that it found, except that one with a spread carrier has to be 0.7 eV lower to count, and one with a carrier trapped elsewhere 0.5 eV. Charges that weren't tried can be lower, as the film itself can trap further carriers. A bond is any contact within 0.45 Å of the covalent radii's sum that no third atom bridges at over 80°. Formation energies have the Fermi level at the method's own valence edge, and exchange atoms with bcc Ta and tetragonal In. They leave out what the glass itself gained, where undoing the defect shows a gain. If the Ta held all the change, its formal valence would be the charge plus 3. An atom's spin or share is that in its Voronoi cell.", "charges_tried": ["+2", "+1", "0", "−1"], "site": "5 of 6", "place_angstrom": [4.73, 2.64, 8.94], "bonds_of_the_In_that_was_there_in_r2scan": "O at 2.04, O at 2.06, O at 2.11, O at 2.19, O at 2.21 Å", "the_host_cells_atoms_by_number_of_bonds_in_r2scan": {"Ga": {"4": 8, "5": 6, "6": 1}, "In": {"5": 9, "6": 6}, "O": {"3": 26, "4": 33, "5": 1}, "Zn": {"4": 9, "5": 6}}, "structure_before_relaxing_made_from_the_r2scan_host": {"lattice_angstrom": [[10.6, -0.059, 0.395], [-0.066, 11.175, 0.141], [0.393, 0.138, 10.858]], "positions_angstrom": {"Ga1": [1.38, 1.58, 4.5], "Ga2": [7.53, 7.0, 7.79], "Ga3": [9.62, 3.79, 11.62], "Ga4": [6.83, 8.03, 1.94], "Ga5": [9.24, 5.79, 5.77], "Ga6": [1.79, 3.6, 10.09], "Ga7": [7.7, 9.01, 9.91], "Ga8": [8.9, 9.95, 2.84], "Ga9": [10.63, 9.94, 10.48], "Ga10": [6.16, 10.02, 4.34], "Ga11": [10.18, 0.3, 7.82], "Ga12": [4.55, 5.73, 8.02], "Ga13": [0.6, 0.94, 1.08], "Ga14": [3.79, 7.86, 2.95], "Ga15": [2.96, 10.73, 3.1], "In16": [4.74, 8.88, 8.29], "In17": [4.04, 1.18, 6.01], "In18": [5.61, 6.95, 5.17], "In19": [6.97, 5.19, 2.85], "In20": [2.23, 6.42, 6.03], "In21": [8.05, 1.34, 9.71], "In22": [6.56, 4.03, 5.97], "In23": [10.04, 5.07, 8.82], "In24": [2.7, 0.05, 8.93], "In25": [8.59, 1.82, 3.44], "In26": [10.65, 8.45, 7.77], "In27": [0.81, 7.82, 3.64], "In28": [9.82, 7.12, 0.9], "In29": [0.23, 4.5, 3.02], "O30": [0.6, 2.84, 11.37], "O31": [8.21, 6.08, 9.19], "O32": [2.21, 4.14, 2.46], "O33": [0.51, 6.43, 2.05], "O34": [2.48, 11.25, 4.87], "O35": [0.88, 3.6, 8.49], "O36": [1.32, 8.24, 10.39], "O37": [10.33, 5.34, 10.89], "O38": [8.12, 6.76, 2.06], "O39": [5.58, 7.15, 3.04], "O40": [2.74, 2.77, 5.14], "O41": [0.54, 1.57, 6.31], "O42": [2.83, 6.67, 3.99], "O43": [5.39, 4.55, 9.18], "O44": [3.86, 10.44, 7.25], "O45": [8.47, 1.33, 7.61], "O46": [1.84, 1.09, 2.49], "O47": [6.68, 8.7, 5.5], "O48": [3.15, 2.37, 10.46], "O49": [8.86, 3.96, 2.55], "O50": [7.97, 11.05, 4.67], "O51": [1.2, -0.35, -0.07], "O52": [6.78, 8.56, 8.34], "O53": [3.13, 1.77, 7.86], "O54": [9.65, 8.81, 4.06], "O55": [5.58, 0.54, 4.77], "O56": [8.51, 3.34, 10.25], "O57": [6.19, 5.92, 7.02], "O58": [2.16, 9.14, 2.52], "O59": [5.65, 2.38, 6.96], "O60": [4.06, 10.01, 10.06], "O61": [4.07, 7.58, 6.56], "O62": [4.29, 9.35, 4.07], "O63": [10.51, 2.56, 4.36], "O64": [3.48, 7.29, 1.2], "O65": [7.12, 10.67, 10.28], "O66": [7.86, 2.65, 5.19], "O67": [10.95, 5.73, 5.14], "O68": [5.98, 4.92, 0.96], "O69": [9.68, 0.44, 2.34], "O70": [9.35, 9.18, 1.2], "O71": [4.34, 11.2, 1.99], "O72": [1.4, 8.38, 5.66], "O73": [4.21, 7.08, 9.25], "O74": [0.95, 6.62, 7.83], "O75": [9.0, 7.33, 6.73], "O76": [7.11, 1.85, 1.99], "O77": [5.32, 4.84, 4.45], "O78": [6.61, 8.07, 11.09], "O79": [1.01, 10.21, 8.31], "O80": [9.51, 10.02, 7.08], "O81": [9.87, 11.61, 9.85], "O82": [7.02, 9.69, 2.68], "O83": [9.47, 8.56, 9.65], "O84": [2.6, 5.19, 10.42], "O85": [4.55, 2.83, 2.53], "O86": [6.02, 1.85, 10.33], "O87": [9.13, 4.42, 7.02], "O88": [7.72, 5.6, 4.8], "O89": [3.25, 4.88, 7.04], "Zn90": [2.38, 8.95, 0.52], "Zn91": [7.26, 0.97, 6.08], "Zn92": [7.14, 4.77, 10.0], "Zn93": [3.66, 4.05, 3.83], "Zn94": [3.07, 9.4, 5.75], "Zn95": [8.57, 9.28, 5.63], "Zn96": [1.99, 3.18, 6.99], "Zn97": [5.28, 6.62, 10.97], "Zn98": [5.12, -0.26, 0.12], "Zn99": [5.55, 1.21, 2.92], "Zn100": [2.28, 5.76, 1.36], "Zn101": [5.82, 2.95, 1.01], "Zn102": [2.97, 2.49, 1.53], "Zn103": [9.54, 2.65, 6.36], "Zn104": [2.14, 6.77, 9.43], "Ta105": [4.73, 2.64, 8.94]}}, "gap_in_hse06_ev": 2.5, "gap_in_r2scan_ev": 1.34, "levels": [{"charges": "+2/+1", "above_valence_edge_in_hse06_ev": 2.84, "below_conduction_edge_in_hse06_ev": -0.33, "above_valence_edge_in_r2scan_ev": 1.93, "notes_on_hse06": ["Here it lies above the conduction edge, so charge +1 is at best metastable.", "Here a carrier lies mainly on the film's atoms beyond the defect's first neighbours at charge +1, in a trap that the film has anyway or that the defect made."]}, {"charges": "+1/0", "above_valence_edge_in_hse06_ev": 2.6, "below_conduction_edge_in_hse06_ev": -0.09, "above_valence_edge_in_r2scan_ev": 1.82, "notes_on_hse06": ["Here it lies above the conduction edge, so charge 0 is at best metastable.", "Here a carrier lies mainly on the film's atoms beyond the defect's first neighbours at charge +1 and 0, in a trap that the film has anyway or that the defect made."]}, {"charges": "0/−1", "above_valence_edge_in_hse06_ev": 3.48, "below_conduction_edge_in_hse06_ev": -0.98, "notes_on_hse06": ["Here it lies above the conduction edge, so charge −1 is at best metastable.", "Here a carrier lies mainly on the film's atoms beyond the defect's first neighbours at charge 0 and −1, in a trap that the film has anyway or that the defect made."]}, {"charges": "+2/0", "above_valence_edge_in_hse06_ev": 2.72, "below_conduction_edge_in_hse06_ev": -0.21, "above_valence_edge_in_r2scan_ev": 1.87, "notes_on_hse06": ["Here it lies above the conduction edge, so charge 0 is at best metastable.", "Here a carrier lies mainly on the film's atoms beyond the defect's first neighbours at charge 0, in a trap that the film has anyway or that the defect made."]}], "states_in_hse06": [{"charge": "+2", "unpaired_electrons": 0, "lowest_of_the_charges_tried_at_fermi_levels": "throughout the gap", "formation_energy_in_r2scan_ev": -6.44, "correction_included_in_hse06_ev": 0.61, "bonds_of_the_added_Ta": "O at 1.82, O at 1.86, O at 1.99, O at 1.99, O at 2.05 Å", "other_minima": [{"uncorrected_energy_over_this_in_hse06_ev": 0.19, "unpaired_electrons": 0}], "unpaired_electrons_tried_in_either_method": [0], "starts": {"HSE06": 2, "r²SCAN": 7}, "largest_force_ev_per_angstrom": 0.014, "relaxed_positions_of_atoms_that_moved_over_0.15_angstrom": {"Ga6": [1.75, 3.76, 10.09], "Ga12": [4.5, 5.86, 7.87], "O48": [3.31, 2.69, 10.36], "O53": [3.27, 1.75, 7.98], "O56": [8.39, 3.29, 10.39], "O59": [5.5, 2.6, 7.15], "O61": [4.12, 7.44, 6.6], "O78": [6.53, 8.25, 11.12], "O84": [2.54, 5.32, 10.48], "O86": [5.96, 2.0, 10.08], "Zn91": [7.46, 0.81, 6.03], "Zn98": [5.15, -0.68, 0.24], "Ta105": [4.74, 2.78, 8.97]}}, {"charge": "+1", "unpaired_electrons": 1, "carriers": "some trapped elsewhere in the film", "formation_energy_in_r2scan_ev": -4.51, "correction_included_in_hse06_ev": 0.23, "bonds_of_the_added_Ta": "O at 1.91, O at 1.93, O at 2.00, O at 2.02, O at 2.06, O at 2.09 Å", "atoms_with_most_spin": [{"atom": "In20", "spin": 0.34, "from_the_added_atom_angstrom": 5.2, "bonds": "O at 2.15, O at 2.17, O at 2.22, O at 2.26, O at 2.33 Å"}], "unpaired_electrons_tried_in_either_method": [1], "starts": {"HSE06": 3, "r²SCAN": 9}, "largest_force_ev_per_angstrom": 0.035, "relaxed_positions_of_atoms_that_moved_over_0.15_angstrom": {"Ga6": [1.82, 3.76, 10.06], "In20": [2.15, 6.32, 5.93], "O43": [5.56, 4.57, 9.26], "O48": [3.33, 2.67, 10.35], "O53": [3.29, 1.66, 7.96], "O59": [5.6, 2.47, 7.16], "O61": [4.08, 7.16, 6.64], "O84": [2.57, 5.32, 10.53], "O86": [5.93, 2.05, 10.08], "O89": [3.56, 4.28, 7.85], "Zn91": [7.42, 0.83, 6.02], "Zn92": [7.29, 4.83, 10.14], "Zn94": [2.94, 9.46, 5.67], "Zn98": [5.11, -0.5, 0.2], "Ta105": [4.69, 2.9, 8.88]}}, {"charge": "0", "unpaired_electrons": 0, "carriers": "some trapped elsewhere in the film", "formation_energy_in_r2scan_ev": -2.7, "bonds_of_the_added_Ta": "O at 1.93, O at 1.94, O at 2.00, O at 2.02, O at 2.02, O at 2.03 Å", "shortest_new_or_shortened_unbridged_contacts_between_the_films_cations": ["In20–Zn96 at 2.60 Å"], "trapped_pairs": [{"what": "a pair of electrons", "mainly_on": [{"atom": "In20", "share": 0.27, "from_the_added_atom_angstrom": 5.2, "bonds": "O at 2.17, O at 2.21, O at 2.36, O at 2.41, O at 2.42, Zn at 2.60 Å"}, {"atom": "Zn96", "share": 0.18, "from_the_added_atom_angstrom": 3.5, "bonds": "O at 1.98, O at 1.99, O at 2.05, In at 2.60 Å"}]}], "other_minima": [{"uncorrected_energy_over_this_in_hse06_ev": 0.45, "unpaired_electrons": 0, "carriers": "some spread over the cell"}, {"uncorrected_energy_over_this_in_hse06_ev": 0.81, "unpaired_electrons": 2, "carriers": "some away from the defect"}], "unpaired_electrons_tried_in_either_method": [0, 2], "starts": {"HSE06": 6, "r²SCAN": 17}, "largest_force_ev_per_angstrom": 0.038, "relaxed_positions_of_atoms_that_moved_over_0.15_angstrom": {"Ga6": [1.86, 3.73, 9.96], "Ga15": [2.87, 10.83, 3.0], "In20": [2.14, 6.22, 5.87], "In24": [2.7, -0.09, 8.87], "O30": [0.72, 2.85, 11.25], "O40": [2.83, 2.66, 5.24], "O42": [2.73, 6.76, 3.85], "O43": [5.62, 4.53, 9.28], "O44": [3.78, 10.27, 7.17], "O46": [1.86, 1.14, 2.34], "O48": [3.36, 2.67, 10.37], "O53": [3.4, 1.6, 8.02], "O56": [8.47, 3.24, 10.39], "O57": [6.31, 5.84, 7.08], "O59": [5.66, 2.46, 7.17], "O61": [4.12, 7.2, 6.69], "O67": [10.75, 5.85, 4.93], "O77": [5.26, 4.78, 4.59], "O84": [2.54, 5.3, 10.5], "O86": [5.94, 1.98, 10.15], "O89": [3.64, 4.26, 7.94], "Zn91": [7.38, 0.86, 6.04], "Zn92": [7.33, 4.82, 10.14], "Zn94": [2.92, 9.41, 5.63], "Zn96": [2.1, 3.79, 6.79], "Zn98": [5.08, -0.41, 0.16], "Ta105": [4.73, 2.85, 8.9]}}, {"charge": "−1", "unpaired_electrons": 1, "carriers": "some trapped elsewhere in the film", "correction_included_in_hse06_ev": 0.2, "bonds_of_the_added_Ta": "O at 1.91, O at 1.94, O at 2.00, O at 2.02, O at 2.03, O at 2.03 Å", "shortest_new_or_shortened_unbridged_contacts_between_the_films_cations": ["In20–Zn96 at 2.58 Å"], "atoms_with_most_spin": [{"atom": "In19", "spin": 0.28, "from_the_added_atom_angstrom": 6.0, "bonds": "O at 2.07, O at 2.14, O at 2.19, O at 2.25 Å"}], "trapped_pairs": [{"what": "a pair of electrons", "mainly_on": [{"atom": "In20", "share": 0.27, "from_the_added_atom_angstrom": 5.3, "bonds": "O at 2.17, O at 2.21, O at 2.36, O at 2.43, O at 2.47, Zn at 2.58 Å"}, {"atom": "Zn96", "share": 0.19, "from_the_added_atom_angstrom": 3.5, "bonds": "O at 1.98, O at 2.00, O at 2.04, In at 2.58 Å"}]}], "unpaired_electrons_tried_in_either_method": [1, 3], "starts": {"HSE06": 2, "r²SCAN": 16}, "largest_force_ev_per_angstrom": 0.036, "relaxed_positions_of_atoms_that_moved_over_0.15_angstrom": {"Ga1": [1.34, 1.58, 4.68], "Ga3": [9.81, 3.73, 11.54], "Ga5": [9.1, 5.79, 5.71], "Ga6": [1.92, 3.72, 9.92], "In19": [7.16, 5.06, 2.72], "In20": [2.14, 6.22, 5.87], "In24": [2.71, -0.11, 8.86], "O30": [0.78, 2.81, 11.2], "O40": [2.81, 2.64, 5.26], "O42": [2.69, 6.78, 3.84], "O43": [5.7, 4.46, 9.15], "O44": [3.78, 10.27, 7.17], "O46": [1.9, 1.14, 2.33], "O48": [3.42, 2.67, 10.38], "O49": [9.04, 3.86, 2.47], "O53": [3.38, 1.6, 8.03], "O57": [6.33, 5.89, 7.1], "O59": [5.65, 2.37, 7.15], "O61": [4.09, 7.23, 6.71], "O67": [10.69, 5.86, 4.91], "O77": [4.95, 4.83, 5.01], "O86": [5.95, 1.97, 10.16], "O88": [7.55, 5.56, 4.77], "O89": [3.62, 4.24, 7.98], "Zn92": [7.35, 4.81, 10.09], "Zn94": [2.91, 9.4, 5.64], "Zn96": [2.11, 3.81, 6.78], "Zn98": [5.08, -0.4, 0.15], "Ta105": [4.76, 2.82, 8.89]}}]}